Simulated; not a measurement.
{"fragment": "CH3", "formula": "CH3", "covered_by": "PF3*, 3 in the cell, or 2.9 a nm²", "face": "δ-Ni₂Si(100)", "about": "Part of a network of reactions for the thermal atomic layer deposition of Ni2Si on itself. The slab was cut from the crystal at rev-vdW-DF2's lattice (a = 5.016, b = 3.715, c = 7.040 Å), and is 6.9 Å thick, with its lowest 44% of atoms held and Ni outermost. In rev-vdW-DF2 it had the lowest surface energy, by only 1 to 3%, of 57 endings of 9 low-index faces that aren't polar, each in its smallest cell, at chemical potentials midway between those of the film's equilibria with its two neighbouring solids. In rev-vdW-DF2's tests of this slab with Cl, CO and an adatom, a finer k-mesh than the energies' moved an energy of adsorption by up to 0.007 eV (0.5%), a wider cell (where the site was the same) by 0.009 eV (0.7%), and more held layers by 0.07 eV (5.0%), where the percentages are of those energies' mean size. The film is taken to be this form of the crystal, though it may grow in another, or be amorphous.", "method": "Plane-wave PAW DFT in our DFT code. rev-vdW-DF2 made the structures and vibrations, from starts that learned potentials proposed, and r²SCAN+rVV10, optB88-vdW and RPBE are single points on those structures. optB88-vdW is close kin to rev-vdW-DF2, so their agreement shows little. RPBE has no dispersion, so it binds large fragments too weakly, to the slab and to each other. A star marks what is adsorbed. Energies are electronic, with no zero-point energy unless they say so. PET-MAD ran with D3 dispersion. The slab is Ni48Si24, with its lowest 32 atoms held, in a cell of 1.05 nm² by 22.5 Å, with a dipole correction. Its k-mesh is 2×2 shifted for structures and 3×3 for energies, which are extrapolated from a Gaussian smearing of 0.2 eV. Each energy had a search for lower electronic states. rev-vdW-DF2's also tested for a magnet, and the other methods have spin only where it found one. In a bond or a structure the slab's atoms are marked (s) and the layer's (l), and z is from the slab's highest atom under the layer alone. Atoms count as bonded within 1.22 times the sum of their covalent radii plus 0.1 Å, and hollows of different stacking aren't told apart. Wavenumbers are with the slab held still, so by the reduced mass the stretch of a bond to one of its atoms is too low, by up to about half where that atom is much the lighter. The layer is held still too, so the stretch of a heavy atom's bond to one of its light atoms can be several times too low. The layer's copies are spectators, and whatever the equation names is added to them. Every structure has that same count, which stay whole on the slab but are arranged anew, and its energy is taken against the layer alone, as its own search arranged it, which needn't be the lowest way. What is added can squeeze the spectators into the rest of a small cell, which can cost more than on a wide face at this coverage. Only a metal atom that is added, bare or in a complex, may bond to spectators, and not if one of its ligands is their like. Any other bond to one counts as another species, and so as another step. Whether such a layer would form, or last at a process's temperature, isn't tested here.", "the_layer_alone_in_rev-vdW-DF2": {"copies_by_their_bonds": {"P to 1 Ni": 3}}, "known_errors": ["Against 9 binding energies of H, O and small molecules on Ru, Rh and Ir, derived from measurements, the mean absolute error was 0.33 eV (29% of the mean size) in rev-vdW-DF2, 0.49 (43%) in r²SCAN+rVV10, 0.33 (29%) in optB88-vdW and 0.29 (25%) in RPBE. In rev-vdW-DF2, all of them were too strong. RPBE's error is mostly that of NH₃ and two alkanes, which it binds too weakly or not at all. In rev-vdW-DF2, 7 differences between them of over 0.2 eV (0.61 on average) were 25% off, and 100% had the right sign. So rev-vdW-DF2 missed our pass mark (0.2 eV and 25%, with differences under 50% off and 85% right in sign). Trends between faces are barely tested. No measured case had a halogen, a precursor or a large ligand, or was on Mo or a compound.", "That check is of clean faces. Among spectators only two values were checked, water's binding among O on Ru and CO's barrier to burning among O on Rh (with 0.44 of a layer, against the measured 0.5), and the mean absolute error was 0.18 eV (20% of the mean size) in rev-vdW-DF2, 0.33 (37%) in r²SCAN+rVV10, 0.18 (21%) in optB88-vdW and 0.27 (30%) in RPBE. These are too few for a pass.", "A lower arrangement may exist. A fragment that is no step's reactant has seldom had such a start.", "Of 161 random states and tops on covered faces, a search twice as long from another seed found one lower by over 0.1 eV for 29 (18%), by 1.12 eV at most, and only a higher one for 25. It found one for 1 of the 2 that had none.", "In 14 random cases with no spin in the narrower cells, VASP's r²SCAN+rVV10 gave the saddles' heights over their two ends within 0.008 eV of this program's on average (1.0% of their mean size), and 0.04 eV at worst."], "search": "The learned potential PET-MAD relaxed 64 starts, and then 32 changes to the lowest. Some were set aside, as a spectator broke up (1 start). Another learned potential relaxed the lowest again. DFT relaxed 4 of the proposed structures.", "reaction": "CH3(g) → CH3*", "its_energy_eV": {"covered": {"rev-vdW-DF2": -2.29, "r²SCAN+rVV10": -2.28, "optB88-vdW": -2.23, "RPBE": -1.62, "range": "0.67 eV, 32% of their mean size (0.06 eV without RPBE)", "signs": "agree"}, "clean": {"rev-vdW-DF2": -2.18, "r²SCAN+rVV10": -2.15, "optB88-vdW": -2.11, "RPBE": -1.64}}, "rise_from_the_clean_face_eV": {"rev-vdW-DF2": -0.11, "r²SCAN+rVV10": -0.13, "optB88-vdW": -0.12, "RPBE": 0.02, "range": "0.15 eV, of values near zero (0.02 eV without RPBE)", "signs": "too near zero to tell"}, "in_rev-vdW-DF2": {"bonded": "C to 1 Ni and 1 Si; H to 1 Ni", "bonded_on_the_clean_face": "C to 1 Ni and 1 Si; H to 1 Ni", "bonds_to_the_slab_Å": {"C1–Si(s)": [1.97], "C1–Ni(s)": [2.19], "H2–Ni(s)": [1.8]}, "own_bonds_Å": {"C1–H2": 1.15, "C1–H3": 1.1, "C1–H4": 1.1}, "bader_charge_e": -0.54, "bader_charges_e": {"C1": -0.66, "H2": 0.01, "H3": 0.06, "H4": 0.06}, "work_function_eV": {"the_layer_alone": 5.45, "with_it": 5.31}, "wavenumbers_cm-1": "156 228 339 461 712 752 1280 1289 1427 2517 2964 3033", "to_the_nearest_spectators_Å": ["H2–F(l) 2.74", "H2–F(l) 2.74", "C1–F(l) 4.97"], "structure_Å": "C1 0.00 0.00 1.23; H2 0.75 0.79 1.58; H3 -0.95 0.31 1.69; H4 0.36 -0.94 1.69; Si(s) -0.37 -0.39 -0.66; Ni(s) 1.20 1.26 -0.10; F(l) 3.28 0.44 2.58; F(l) 0.26 3.29 2.58; F(l) -3.16 -3.34 3.10"}, "run_times": ["a search for a fragment's layers with the learned potential PET-MAD (120 atoms): 4,139 s on 16 vCPUs (AMD EPYC).", "anneals by molecular dynamics, and relaxations with a learned potential, and not DFT (84 atoms): 119 s on one shared H100.", "relaxations with a learned potential, and not DFT, 2 runs (84 to 88 atoms): 1 s each on one shared H100.", "rev-vdW-DF2 relaxation of a slab in our DFT code, 8 runs (84 to 88 atoms): 53 to 197 s each on 16 vCPUs (AMD EPYC, Intel Xeon).", "rev-vdW-DF2 single point on a slab in our DFT code, with a search for lower electronic states, 3 runs (84 to 88 atoms): 38 to 391 s each on 16 vCPUs (AMD EPYC).", "a search for a fragment's poses with the learned potential PET-MAD (76 atoms): 157 s on 16 vCPUs (AMD EPYC).", "a search for a fragment's poses among spectators with the learned potential PET-MAD (88 atoms): 331 s on 16 vCPUs (AMD EPYC).", "r²SCAN+rVV10 single point on a slab in our DFT code, with a search for lower electronic states, 2 runs (84 to 88 atoms): 115 to 178 s each on 16 vCPUs (AMD EPYC).", "optB88-vdW single point on a slab in our DFT code, with a search for lower electronic states, 2 runs (84 to 88 atoms): 66 to 74 s each on 16 vCPUs (AMD EPYC, Intel Xeon).", "RPBE single point on a slab in our DFT code, with a search for lower electronic states, 2 runs (84 to 88 atoms): 34 to 46 s each on 16 vCPUs (AMD EPYC).", "rev-vdW-DF2 force constants of an adsorbate by finite differences in our DFT code (88 atoms): 279 s on 16 vCPUs (AMD EPYC)."]}